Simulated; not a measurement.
{"material": "P6₃/mmc Ti₂AlC(0001) on Pm-3m BaNbO₃(100)", "family": "joints between two conductors", "design": {"substrate": "BaNbO3", "film": "Ti2AlC", "fit": 1}, "method": "One abrupt interface between two stoichiometric slabs in vacuum, at 0 K, with the film strained to the substrate. Indices are on the axes of each space group's standard setting. Each crystal was relaxed beforehand in r²SCAN+rVV10 in VASP. The learned potential PET-MAD ranked its faces and endings, and with D3 chose the arrangement, and but for magnetic metals and some other magnets set the film's thinning and inner displacements and each slab's far face, which DFT holds as they are. r²SCAN+rVV10 in our DFT code (PAW, 480 eV, dipole correction) relaxed up to 6 Å on each side of the interface, and the same atoms of each slab alone, for up to three pairs of endings. The values are those of the pair with the highest work of separation less the cost of its two cuts, which is the potential's less what the bare slabs gain in DFT.", "check_against_measurements": {"summary": "The works were compared with published values for 30 pairs. The 6 pairs of solid elements, whose values rest on estimated surface energies, were 0.27 J/m² off (root mean square), but the 24 of a metal on a carbide, nitride or boride, mostly measured as liquid drops and then raised by 28% (the median by which the solid metals' calculated surface energies exceed their liquids' measured surface tensions), were 1.3 J/m² too high on average, and their differences hardly beat predicting none (1.15 against 1.26 J/m²). The work functions of 41 faces, nearly all of elements, were 0.31 eV off, and 0.11 eV too low on average. Works between other compounds, and the distance, are unchecked. About a fifth of the library was added after this comparison: most of its magnets, ordered alloys and semimetals, every crystal of over 24 atoms, and those with Pr, Nd or a noble gas.", "properties": {"work of separation": {"bar": "missed, with an error in a change of 1.18 J/m², against a bar of 0.45 and 1.44 for predicting no change", "least_change_taken_as_resolved": "1.45 J/m²"}, "contact potential": {"bar": "missed, with an error in a change of 0.41 eV, against a bar of 0.30 and 0.82 for predicting no change", "least_change_taken_as_resolved": "0.45 eV"}}}, "warnings": ["BaNbO₃ is taken to have no magnetic order, and so has no spin here, whether or not r²SCAN would give it a moment.", "Nothing tests how far the two crystals would react in time, or whether this interface could be grown. Other faces, endings or oxygen contents can give very different values."], "substrate": {"formula": "BaNbO3", "space_group": "Pm-3m", "lattice_lengths_A": [4.087, 4.087, 4.087], "face": "(100)", "cells_in_the_ending": 1, "outer_planes_before_relaxing": "NbO₂, BaO at 2.0 Å", "on_the_relaxed_bare_face": "each element's outermost atom lies at a depth of 0.0 Å for O, 0.1 Å for Nb and 1.9 Å for Ba", "bare_work_function_eV": 2.39}, "film": {"formula": "Ti2AlC", "space_group": "P6_3/mmc", "lattice_lengths_A": [3.052, 3.052, 13.682], "face": "(0001)", "cells_in_the_ending": 1, "outer_planes_before_relaxing": "Ti, C at 1.1 Å, Ti at 2.3 Å", "on_the_relaxed_bare_face": "each element's outermost atom lies at a depth of 0.0 Å for Ti, 1.1 Å for C and 4.6 Å for Al", "note": "The lattice lengths are the unstrained crystal's, and the bare levels the strained film's.", "bare_work_function_eV": 4.79}, "fit": "15 cells of Ti₂AlC(0001) on 7 of BaNbO₃(100), with [1-210] along [012], in 116.9 Å² and 225 atoms; the film is strained by +0.2% and −3.6% in the plane and +1.0% along its normal", "values": {"work_of_separation_J_per_m2": 2.69, "shortest_distance_across_A": 2.08, "contact_potential_eV": 2.4}, "standard_errors": {}, "definitions": {"work_of_separation_J_per_m2": "The energy to part the interface into two relaxed slabs, with the film still strained.", "shortest_distance_across_A": "The shortest distance between an atom of the substrate and one of the film.", "contact_potential_eV": "The film's work function less the substrate's, on the bare faces that join."}, "search": ["the learned potential PET-MAD, with D3's dispersion, relaxed 32 placings of 4 pairs of endings, and has a work of separation of 3.19 J/m² for this one", "BaNbO₃ ends, before relaxing and in one cell of its face, in NbO₂, BaO at 2.0 Å", "Ti₂AlC ends, before relaxing and in one cell of its face, in Ti, C at 1.1 Å, Ti at 2.3 Å"], "other_endings": [], "bonding": "shortest distance across 2.08 Å (Ti–O, the film's atom first); contacts within 1.17 times their covalent radii and 0.7 Å of both atoms' shortest: Ti–O 18.8 per nm² at 2.08–2.53 Å, Ti–Nb 9.4 per nm² at 2.42–2.92 Å", "structure": {"cell_A": [[4.087, 8.174, 0.0], [-12.261, 4.087, 0.0], [0.0, 0.0, 38.4]], "symbols": "Ba O Nb O O Ba O Nb O O Ba O Nb O O Ba O Nb O O Ba O Nb O O Ba O Nb O O Ba O Nb O O Ba O Nb O O Ba O Nb O O Ba O Nb O O Ba O Nb O O Ba O Nb O O Ba O Nb O O Ba O Nb O O Ba O Nb O O Ba O Nb O O Ba O Nb O O Ba O Nb O O Ba O Nb O O Ba O Nb O O Ba O Nb O O Al Ti C Ti Al Ti C Ti Al Ti C Ti Al Ti C Ti Al Ti C Ti Al Ti C Ti Al Ti C Ti Al Ti C Ti Al Ti C Ti Al Ti C Ti Al Ti C Ti Al Ti C Ti Al Ti C Ti Al Ti C Ti Al Ti C Ti Al Ti C Ti Al Ti C Ti Al Ti C Ti Al Ti C Ti Al Ti C Ti Al Ti C Ti Al Ti C Ti Al Ti C Ti Al Ti C Ti Al Ti C Ti Al Ti C Ti Al Ti C Ti Al Ti C Ti Al Ti C Ti Al Ti C Ti", "substrate_atoms": 105, "positions_from_the_learned_potential_A": [[-8.17, 4.09, 7.35], [-6.13, 6.13, 7.26], [-6.13, 6.13, 9.28], [-8.17, 6.13, 9.27], [-6.13, 4.08, 9.27], [-8.18, 4.08, 11.36], [-6.13, 6.13, 11.33], [-6.14, 6.14, 13.41], [-8.17, 6.14, 13.36], [-6.13, 4.1, 13.37], [-8.15, 4.15, 15.4], [-6.24, 6.07, 15.46], [-5.93, 6.37, 17.59], [-8.12, 6.55, 18.31], [-6.36, 4.19, 18.25], [-8.17, 8.17, 7.35], [-6.13, 10.21, 7.26], [-6.13, 10.22, 9.28], [-8.17, 10.22, 9.27], [-6.13, 8.17, 9.27], [-8.18, 8.17, 11.36], [-6.13, 10.22, 11.33], [-6.15, 10.22, 13.4], [-8.18, 10.2, 13.34], [-6.14, 8.18, 13.42], [-8.19, 8.18, 15.54], [-6.28, 10.28, 15.42], [-5.97, 10.33, 17.52], [-8.18, 10.22, 18.12], [-5.91, 8.33, 17.5], [-4.08, 4.09, 7.35], [-2.05, 6.13, 7.26], [-2.04, 6.13, 9.28], [-4.09, 6.13, 9.27], [-2.04, 4.08, 9.27], [-4.09, 4.08, 11.36], [-2.04, 6.13, 11.33], [-2.04, 6.14, 13.39], [-4.09, 6.14, 13.4], [-2.05, 4.08, 13.38], [-4.03, 4.09, 15.45], [-2.05, 6.16, 15.38], [-2.06, 6.15, 17.52], [-4.05, 6.01, 17.5], [-1.9, 4.04, 17.48], [-4.08, 8.17, 7.35], [-2.05, 10.21, 7.26], [-2.04, 10.22, 9.28], [-4.09, 10.22, 9.27], [-2.04, 8.17, 9.27], [-4.09, 8.17, 11.36], [-2.04, 10.22, 11.33], [-6.11, 2.05, 13.38], [-4.09, 10.23, 13.42], [-2.03, 8.18, 13.37], [-4.03, 8.23, 15.45], [-6.02, 2.09, 15.38], [-6.13, 2.16, 17.5], [-4.02, 10.46, 17.32], [-2.11, 8.3, 17.48], [-12.26, 4.09, 7.35], [-10.22, 6.13, 7.26], [-10.22, 6.13, 9.28], [-0.0, 2.04, 9.27], [-10.22, 4.08, 9.27], [4.08, 8.17, 11.36], [-10.22, 6.13, 11.33], [-10.21, 6.12, 13.41], [0.0, 2.04, 13.41], [-10.22, 4.09, 13.37], [4.02, 8.12, 15.4], [-10.1, 6.05, 15.45], [-10.4, 6.13, 17.59], [-0.03, 1.58, 17.5], [-9.73, 4.07, 18.32], [0.01, 4.09, 7.35], [2.04, 6.13, 7.26], [2.04, 6.13, 9.28], [-0.0, 6.13, 9.27], [-10.22, 8.17, 9.27], [-0.0, 4.08, 11.36], [2.04, 6.13, 11.33], [2.05, 6.12, 13.4], [0.0, 6.13, 13.4], [-10.21, 8.17, 13.41], [-0.05, 4.07, 15.42], [2.13, 6.16, 15.44], [1.82, 6.02, 17.57], [-0.09, 6.22, 17.51], [1.76, 4.0, 17.5], [0.01, 8.17, 7.35], [-2.05, 2.04, 7.26], [-2.04, 2.04, 9.28], [-4.09, 2.04, 9.27], [2.04, 8.17, 9.27], [-0.0, 8.17, 11.36], [-2.04, 2.04, 11.33], [-2.05, 2.03, 13.38], [-4.08, 2.04, 13.34], [2.04, 8.16, 13.36], [-0.02, 8.19, 15.51], [-2.1, 1.98, 15.39], [-2.02, 2.02, 17.52], [-4.08, 2.19, 17.74], [1.88, 8.1, 17.86], [-3.46, 4.39, 31.14], [-1.9, 3.67, 28.89], [-1.99, 5.4, 27.71], [-3.43, 4.4, 26.55], [-1.88, 3.68, 24.29], [-3.43, 4.39, 21.99], [-1.98, 5.44, 20.86], [-1.88, 3.78, 19.62], [-6.46, 4.12, 31.14], [-4.9, 3.4, 28.89], [-4.98, 5.13, 27.71], [-6.43, 4.13, 26.55], [-4.88, 3.41, 24.29], [-6.44, 4.04, 22.04], [-5.03, 5.06, 20.9], [-4.95, 3.35, 19.67], [-11.09, 6.3, 31.14], [-9.53, 5.58, 28.89], [-9.61, 7.31, 27.71], [-11.06, 6.31, 26.55], [-9.51, 5.59, 24.29], [-11.06, 6.36, 22.04], [-9.57, 7.33, 20.9], [-9.48, 5.54, 19.8], [-1.82, 1.94, 31.14], [-0.27, 1.22, 28.89], [-0.35, 2.95, 27.71], [-1.8, 1.95, 26.55], [-0.24, 1.23, 24.29], [-1.79, 2.01, 22.0], [-0.31, 3.03, 20.82], [-0.21, 1.39, 19.65], [-4.82, 1.67, 31.14], [0.82, 9.12, 28.89], [-3.35, 2.67, 27.71], [-4.8, 1.68, 26.55], [0.84, 9.13, 24.29], [-4.8, 1.65, 21.95], [-3.33, 2.69, 20.8], [0.89, 9.17, 19.62], [-3.73, 9.57, 31.14], [-2.17, 8.85, 28.89], [-6.35, 2.4, 27.71], [-3.71, 9.58, 26.55], [-2.15, 8.86, 24.29], [-3.72, 9.55, 21.94], [-6.37, 2.34, 20.8], [-2.21, 8.71, 19.61], [-9.45, 3.85, 31.14], [-7.9, 3.13, 28.89], [-7.98, 4.85, 27.71], [-9.43, 3.86, 26.55], [-7.87, 3.13, 24.29], [-9.45, 3.81, 22.05], [-8.01, 4.75, 20.97], [-7.97, 3.05, 19.5], [-8.36, 11.75, 31.14], [-6.81, 11.03, 28.89], [-10.98, 4.58, 27.71], [-8.34, 11.76, 26.55], [-6.78, 11.03, 24.29], [-8.34, 11.81, 22.04], [-10.99, 4.63, 20.94], [-6.87, 11.06, 19.76], [0.9, 7.39, 31.14], [2.46, 6.67, 28.89], [2.37, 8.4, 27.71], [0.93, 7.4, 26.55], [2.48, 6.68, 24.29], [0.94, 7.44, 22.0], [2.4, 8.5, 20.87], [2.62, 6.78, 19.75], [-2.1, 7.12, 31.14], [-0.54, 6.4, 28.89], [-0.62, 8.12, 27.71], [-2.07, 7.13, 26.55], [-0.52, 6.4, 24.29], [-2.08, 7.12, 21.98], [-0.6, 8.1, 20.77], [-0.42, 6.36, 19.67], [-5.09, 6.84, 31.14], [-3.54, 6.12, 28.89], [-3.62, 7.85, 27.71], [-5.07, 6.85, 26.55], [-3.51, 6.13, 24.29], [-5.1, 6.82, 22.02], [-3.68, 7.82, 20.81], [-3.66, 6.1, 19.68], [-6.73, 9.3, 31.14], [-5.17, 8.58, 28.89], [-5.26, 10.3, 27.71], [-6.7, 9.31, 26.55], [-5.15, 8.58, 24.29], [-6.7, 9.28, 22.04], [-5.3, 10.27, 20.85], [-5.3, 8.51, 19.66], [-9.73, 9.02, 31.14], [-8.17, 8.3, 28.89], [-8.25, 10.03, 27.71], [-9.7, 9.03, 26.55], [-8.15, 8.31, 24.29], [-9.67, 9.05, 22.06], [-8.23, 10.01, 20.97], [-8.16, 8.29, 19.63], [-0.46, 4.66, 31.14], [1.1, 3.95, 28.89], [1.01, 5.67, 27.71], [-0.44, 4.67, 26.55], [1.12, 3.95, 24.29], [-0.41, 4.72, 22.0], [1.1, 5.71, 20.9], [1.24, 4.0, 19.68], [-8.09, 6.57, 31.14], [-6.53, 5.85, 28.89], [-6.62, 7.58, 27.71], [-8.07, 6.58, 26.55], [-6.51, 5.86, 24.29], [-8.07, 6.57, 22.07], [-6.67, 7.55, 20.88], [-6.66, 5.72, 19.8]], "relaxed_positions_A": [[-8.17, 4.09, 7.35], [-6.13, 6.13, 7.26], [-6.13, 6.13, 9.28], [-8.17, 6.13, 9.27], [-6.13, 4.08, 9.27], [-8.18, 4.08, 11.36], [-6.13, 6.13, 11.33], [-6.13, 6.15, 13.4], [-8.17, 6.15, 13.34], [-6.13, 4.09, 13.37], [-8.15, 4.18, 15.35], [-6.24, 6.1, 15.44], [-5.95, 6.38, 17.64], [-8.14, 6.52, 18.32], [-6.39, 4.14, 18.35], [-8.17, 8.17, 7.35], [-6.13, 10.21, 7.26], [-6.13, 10.22, 9.28], [-8.17, 10.22, 9.27], [-6.13, 8.17, 9.27], [-8.18, 8.17, 11.36], [-6.13, 10.22, 11.33], [-6.15, 10.21, 13.39], [-8.19, 10.2, 13.33], [-6.13, 8.18, 13.41], [-8.19, 8.17, 15.53], [-6.3, 10.22, 15.43], [-5.99, 10.39, 17.53], [-8.2, 10.5, 18.12], [-5.92, 8.35, 17.56], [-4.08, 4.09, 7.35], [-2.05, 6.13, 7.26], [-2.04, 6.13, 9.28], [-4.09, 6.13, 9.27], [-2.04, 4.08, 9.27], [-4.09, 4.08, 11.36], [-2.04, 6.13, 11.33], [-2.05, 6.14, 13.38], [-4.09, 6.14, 13.4], [-2.04, 4.09, 13.37], [-4.03, 4.11, 15.44], [-2.04, 6.14, 15.38], [-2.06, 6.16, 17.55], [-4.05, 6.04, 17.5], [-1.89, 4.03, 17.54], [-4.08, 8.17, 7.35], [-2.05, 10.21, 7.26], [-2.04, 10.22, 9.28], [-4.09, 10.22, 9.27], [-2.04, 8.17, 9.27], [-4.09, 8.17, 11.36], [-2.04, 10.22, 11.33], [-6.12, 2.05, 13.38], [-4.09, 10.23, 13.43], [-2.04, 8.18, 13.37], [-4.04, 8.24, 15.48], [-6.0, 2.06, 15.4], [-6.14, 2.22, 17.51], [-4.04, 10.5, 17.26], [-2.08, 8.34, 17.51], [-12.26, 4.09, 7.35], [-10.22, 6.13, 7.26], [-10.22, 6.13, 9.28], [-0.0, 2.04, 9.27], [-10.22, 4.08, 9.27], [4.08, 8.17, 11.36], [-10.22, 6.13, 11.33], [-10.22, 6.13, 13.41], [0.0, 2.03, 13.4], [-10.22, 4.08, 13.38], [4.01, 8.1, 15.44], [-10.11, 6.08, 15.42], [-10.37, 6.12, 17.63], [-0.03, 1.63, 17.53], [-9.73, 4.01, 18.44], [0.01, 4.09, 7.35], [2.04, 6.13, 7.26], [2.04, 6.13, 9.28], [-0.0, 6.13, 9.27], [-10.22, 8.17, 9.27], [-0.0, 4.08, 11.36], [2.04, 6.13, 11.33], [2.04, 6.12, 13.39], [0.0, 6.13, 13.39], [-10.22, 8.17, 13.4], [-0.02, 4.08, 15.46], [2.14, 6.12, 15.42], [1.83, 6.09, 17.61], [-0.11, 6.23, 17.56], [1.77, 4.02, 17.58], [0.01, 8.17, 7.35], [-2.05, 2.04, 7.26], [-2.04, 2.04, 9.28], [-4.09, 2.04, 9.27], [2.04, 8.17, 9.27], [-0.0, 8.17, 11.36], [-2.04, 2.04, 11.33], [-2.05, 2.03, 13.37], [-4.08, 2.05, 13.33], [2.03, 8.16, 13.37], [-0.04, 8.18, 15.5], [-2.1, 2.03, 15.38], [-2.05, 2.01, 17.51], [-4.1, 2.31, 17.74], [1.77, 8.19, 17.66], [-3.43, 4.37, 31.23], [-1.87, 3.65, 28.98], [-1.96, 5.37, 27.8], [-3.41, 4.38, 26.64], [-1.85, 3.65, 24.38], [-3.42, 4.36, 22.06], [-1.98, 5.4, 20.95], [-1.88, 3.78, 19.65], [-6.43, 4.09, 31.23], [-4.87, 3.37, 28.98], [-4.96, 5.1, 27.8], [-6.4, 4.1, 26.64], [-4.85, 3.38, 24.38], [-6.43, 4.01, 22.12], [-5.01, 5.05, 20.98], [-4.93, 3.34, 19.74], [-11.06, 6.27, 31.23], [-9.5, 5.55, 28.98], [-9.59, 7.28, 27.8], [-11.04, 6.28, 26.64], [-9.48, 5.56, 24.38], [-11.06, 6.33, 22.12], [-9.58, 7.3, 20.97], [-9.51, 5.5, 19.88], [-1.8, 1.91, 31.23], [-0.24, 1.19, 28.98], [-0.32, 2.92, 27.8], [-1.77, 1.92, 26.64], [-0.22, 1.2, 24.38], [-1.77, 1.98, 22.06], [-0.31, 3.0, 20.87], [-0.2, 1.35, 19.68], [-4.79, 1.64, 31.23], [0.85, 9.1, 28.98], [-3.32, 2.65, 27.8], [-4.77, 1.65, 26.64], [0.87, 9.1, 24.38], [-4.79, 1.62, 22.02], [-3.31, 2.66, 20.87], [0.91, 9.14, 19.68], [-3.7, 9.54, 31.23], [-2.15, 8.82, 28.98], [-6.32, 2.38, 27.8], [-3.68, 9.55, 26.64], [-2.12, 8.83, 24.38], [-3.7, 9.51, 22.02], [-6.35, 2.32, 20.86], [-2.21, 8.66, 19.59], [-9.43, 3.82, 31.23], [-7.87, 3.1, 28.98], [-7.95, 4.83, 27.8], [-9.4, 3.83, 26.64], [-7.85, 3.11, 24.38], [-9.44, 3.78, 22.15], [-8.0, 4.73, 21.03], [-7.97, 3.05, 19.63], [-8.34, 11.72, 31.23], [-6.78, 11.0, 28.98], [-10.95, 4.56, 27.8], [-8.31, 11.73, 26.64], [-6.76, 11.01, 24.38], [-8.33, 11.78, 22.13], [-10.99, 4.6, 21.02], [-6.86, 11.05, 19.86], [0.93, 7.36, 31.23], [2.49, 6.64, 28.98], [2.4, 8.37, 27.8], [0.95, 7.37, 26.64], [2.51, 6.65, 24.38], [0.94, 7.41, 22.08], [2.41, 8.45, 20.91], [2.62, 6.69, 19.88], [-2.07, 7.09, 31.23], [-0.51, 6.37, 28.98], [-0.6, 8.1, 27.8], [-2.04, 7.1, 26.64], [-0.49, 6.38, 24.38], [-2.07, 7.11, 22.06], [-0.6, 8.09, 20.81], [-0.43, 6.33, 19.71], [-5.07, 6.82, 31.23], [-3.51, 6.1, 28.98], [-3.59, 7.83, 27.8], [-5.04, 6.83, 26.64], [-3.49, 6.1, 24.38], [-5.07, 6.8, 22.1], [-3.66, 7.79, 20.87], [-3.64, 6.08, 19.72], [-6.7, 9.27, 31.23], [-5.14, 8.55, 28.98], [-5.23, 10.28, 27.8], [-6.68, 9.28, 26.64], [-5.12, 8.56, 24.38], [-6.68, 9.25, 22.13], [-5.28, 10.25, 20.95], [-5.29, 8.51, 19.67], [-9.7, 9.0, 31.23], [-8.14, 8.28, 28.98], [-8.22, 10.01, 27.8], [-9.67, 9.01, 26.64], [-8.12, 8.28, 24.38], [-9.68, 9.02, 22.15], [-8.22, 9.97, 21.05], [-8.15, 8.22, 19.76], [-0.43, 4.64, 31.23], [1.12, 3.92, 28.98], [1.04, 5.65, 27.8], [-0.41, 4.65, 26.64], [1.15, 3.93, 24.38], [-0.42, 4.67, 22.07], [1.07, 5.67, 20.99], [1.24, 3.98, 19.7], [-8.06, 6.55, 31.23], [-6.5, 5.83, 28.98], [-6.59, 7.55, 27.8], [-8.04, 6.55, 26.64], [-6.48, 5.83, 24.38], [-8.06, 6.54, 22.15], [-6.64, 7.52, 20.96], [-6.62, 5.69, 19.87]], "largest_force_eV_per_A": 0.067}, "run_times": ["structure search with the learned potential PET-MAD and D3 (225 atoms): 546 s on 16 vCPUs (AMD EPYC).", "r²SCAN+rVV10 relaxation of a slab in our DFT code, 3 runs (105 to 225 atoms): 418 to 5,479 s each on 16 vCPUs (AMD EPYC).", "r²SCAN+rVV10 single point of a slab in our DFT code (225 atoms): 1,510 s on 60 vCPUs (Intel Xeon).", "r²SCAN+rVV10 single point of a slab in our DFT code (105 atoms): 855 s on 16 vCPUs (Intel Xeon).", "r²SCAN+rVV10 relaxation of a slab in our DFT code (120 atoms): 66 s on 16 vCPUs (AMD EPYC).", "r²SCAN+rVV10 single point of a slab in our DFT code (120 atoms): 37 s on 16 vCPUs (AMD EPYC)."]}